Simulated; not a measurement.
{"formula": "Y2Ni4Ga3Al", "space_group": "P-4m2", "property": "magnetic ground state among collinear orders", "method": {"name": "r²SCAN", "program": "dft", "known_error": "On metals of V to Ni other than oxides and halides in our tests, it told rightly whether a magnet has a net moment or is an antiferromagnet in 82 of 96, made strong magnets' net moments 14% too large on average, and gave moments to 13 of 22 that have no magnetic order. Its competing phases and elements may have used any of our builds. Put on one zero, their energies agreed within 0.13 meV per atom in nine of ten, but about one magnetic run in fifty ended in another state."}, "notes": ["The moments are spins alone, and a site's is that within a sphere whose radius is about 0.4 of its atom's shortest bond.", "A label such as Ni1 counts that element's sites, in the structure's order.", "Plain r²SCAN's moments in the antiferromagnetic metals that we tested were about right where the measured ones are large, but 1 to 2 μB too high where those are about 2 μB or less. Plain r²SCAN also gives moments, small or large, to many metals that have no magnetic order."], "caution": "Some of these results are doubtful; see the notes after them.", "values": {"magnetic_order": "antiferromagnetic", "kind_of_order_is_decided_in_this_method": false, "net_moment_μB_per_formula_unit": 0.0, "site_moments_μB": {"Ni1": [0.32, -0.32], "Ni2": [0.31, -0.31]}, "list_of_orders": [{"order": "parallel spins", "energy_meV_per_magnetic_atom": 0}, {"order": "the ground state's order (spins opposed in none of the Ni1–Ni2 pairs at 2.84 Å and all of the Ni1–Ni1 pairs at 9.96 Å)", "energy_meV_per_magnetic_atom": 2.7}, {"order": "no moments", "energy_meV_per_magnetic_atom": 12.1}]}, "structure": {"cell": {"a": 4.011, "c": 9.963}, "sites": [["Y", "2g", 0, 0.5, 0.2473], ["Ni", "1a", 0, 0, 0], ["Ni", "1b", 0.5, 0.5, 0], ["Ni", "2g", 0, 0.5, 0.6355], ["Ga", "1c", 0.5, 0.5, 0.5], ["Ga", "2g", 0, 0.5, 0.8725], ["Al", "1d", 0, 0, 0.5]], "relaxed_in": "r²SCAN", "starting_structure": "a calculated one from the Alexandria database"}, "ground_state": {"method": "r²SCAN", "program": "dft", "energy_above_hull_meV_per_atom": 37}, "notes_on_the_results": {"notes": ["By their coarse meshes of k-points, the list's energies can be several meV off.", "The magnetic order is undecided, since the lowest states are too close to rank with confidence. One of them has a net moment of 0.6 μB per formula unit, and the values are for another. Spins are parallel out to 8.97 Å, and opposed in all of the Ni1–Ni1 pairs at 9.96 Å and in all of the Ni2–Ni2 pairs at 9.96 Å. The spins form alternating (001) layers, 10.0 Å apart. DFT often gives a metal weak moments that the real one lacks, so this one's may not be real.", "This is the lowest state found from ten collinear starts. The list's distances and energies, per magnetic atom, are from rougher runs with fewer k-points, on the structure relaxed from parallel spins. With the full k-points, and relaxed only where that promised a gain, this state lies 0.8 meV per magnetic atom below parallel spins. Relaxing this order promised next to no gain, so its structure is the one to which the parallel start relaxed. The list leaves out further states, from +16.6 up. The atoms that count as magnetic here are half of the Ni."]}}